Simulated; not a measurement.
{"series": "Al through openings in monolayer 1T-ZrS₂", "what_changes": "the opening", "about": "These values are gathered from the members' own records, and the series may have further members that aren't given here. A pair of members is compared in the methods that have both. The methods disagree on it if two put it in opposite orders, each by more than any stated margin, and it's otherwise too close to tell if one is within that margin. Signs are counted likewise. A percentage is null where the mean size is within the margin. Agreement between methods doesn't show that they're right.", "quantities": [{"quantity": "the barrier for one neutral atom to pass through, from where it lands on the upper face (0 where it falls into the opening; a low one can hide a deep trap, as it leaves out the energy to get away), in eV", "methods_and_checks": ["Plane-wave PAW DFT in our DFT code, on a neutral, free-standing sheet. r²SCAN+rVV10 (in TaS₂ and NbS₂, rev-vdW-DF2) relaxed the minima and paths, which the learned potential PET-MAD-S 1.6 proposed, and the other functionals are single points at its structures. The barriers are unchecked, as we found no measured one for a metal's passage through a known opening. Against related measurements, mostly on supported sheets or bulk crystals, r²SCAN+rVV10 missed two of our marks. Taking a top under the free atom's energy plus 0.3 eV as passable, it gave 4 of 5 reported outcomes (3 of them inferred with DFT's help), but not the only one that was blocked, Au at bilayer silica. For K on graphene it gave a binding 46% (0.46 eV) stronger, and a height just over 7% lower, than those on graphite, against marks of 25% and 7%. It met our marks on 6 bond lengths in graphene's holes (1.2% off on average; 4 are EXAFS fits of N-doped carbon powders) and on adatoms' sites and magnetism (5 of 6 right, but not Co's site). The search can miss a lower path or minimum. A second one, with other random starts and twice the effort, moved 5 of 58 random cases' barriers by over 0.1 eV: one down by 0.4 eV (53%), and four up by 8 to 14%. Another learned potential led DFT to a barrier over 0.1 eV lower in 2 of 27 (by 4 to 5%), and to such a deeper minimum in 1 of 28 (by 7% of its binding). Cells about twice as large moved 10 barriers by 0.05 eV on average (1.5% of their mean, but 45% of the smallest), and their binding energies by up to 7%, though the cases that depend most on the k-mesh weren't among them. In 4 cases VASP, on the same structures, differed by up to 0.02 eV in the barrier (at most 8%) and up to 0.13 eV in the binding energy (29% of that one)."], "members": [{"member": "no defect", "note": "The finer k-mesh moved r²SCAN+rVV10's barrier from 2.57 to 2.88 eV, so it probably depends on the cell's size too. On that mesh the guest leaves a band partly filled, which at this coverage costs an energy that a lone atom wouldn't pay.", "r²SCAN+rVV10": 2.88, "HSE06+rVV10": 2.69, "rev-vdW-DF2": 2.55, "RPBE": 2.44}, {"member": "one S vacancy in the upper face", "r²SCAN+rVV10": 1.95, "HSE06+rVV10": 1.82, "rev-vdW-DF2": 1.71, "RPBE": 1.82}, {"member": "two S vacancies, one in each face and as close as they can be", "r²SCAN+rVV10": 0.85, "HSE06+rVV10": 0.56, "rev-vdW-DF2": 0.84, "RPBE": 0.92}], "agreement": {"margin": 0.1, "all methods": {"on_each_member's_sign": {"agree": 3, "disagree": 0}, "on_each_pair's_order": {"agree": 3, "disagree": 0}}, "HSE06+rVV10 against r²SCAN+rVV10": {"on_each_member's_sign": {"agree": 3, "disagree": 0}, "on_each_pair's_order": {"agree": 3, "disagree": 0}, "mean_difference": -0.203, "mean_absolute_difference_as_percent_of_the_mean_size": 10.7, "mean_absolute_difference_in_changes_between_members_as_percent_of_their_mean_size": 7.9}, "rev-vdW-DF2 against r²SCAN+rVV10": {"on_each_member's_sign": {"agree": 3, "disagree": 0}, "on_each_pair's_order": {"agree": 3, "disagree": 0}, "mean_difference": -0.193, "mean_absolute_difference_as_percent_of_the_mean_size": 10.2, "mean_absolute_difference_in_changes_between_members_as_percent_of_their_mean_size": 15.8}, "RPBE against r²SCAN+rVV10": {"on_each_member's_sign": {"agree": 3, "disagree": 0}, "on_each_pair's_order": {"agree": 3, "disagree": 0}, "mean_difference": -0.167, "mean_absolute_difference_as_percent_of_the_mean_size": 11.3, "mean_absolute_difference_in_changes_between_members_as_percent_of_their_mean_size": 25.1}}}, {"quantity": "the atom's binding energy in the deepest minimum that was found at the opening with the sheet's atoms in their places, from the free atom (positive where it binds), in eV", "methods_and_checks": ["Plane-wave PAW DFT in our DFT code, on a neutral, free-standing sheet. r²SCAN+rVV10 (in TaS₂ and NbS₂, rev-vdW-DF2) relaxed the minima and paths, which the learned potential PET-MAD-S 1.6 proposed, and the other functionals are single points at its structures. The barriers are unchecked, as we found no measured one for a metal's passage through a known opening. Against related measurements, mostly on supported sheets or bulk crystals, r²SCAN+rVV10 missed two of our marks. Taking a top under the free atom's energy plus 0.3 eV as passable, it gave 4 of 5 reported outcomes (3 of them inferred with DFT's help), but not the only one that was blocked, Au at bilayer silica. For K on graphene it gave a binding 46% (0.46 eV) stronger, and a height just over 7% lower, than those on graphite, against marks of 25% and 7%. It met our marks on 6 bond lengths in graphene's holes (1.2% off on average; 4 are EXAFS fits of N-doped carbon powders) and on adatoms' sites and magnetism (5 of 6 right, but not Co's site). The search can miss a lower path or minimum. A second one, with other random starts and twice the effort, moved 5 of 58 random cases' barriers by over 0.1 eV: one down by 0.4 eV (53%), and four up by 8 to 14%. Another learned potential led DFT to a barrier over 0.1 eV lower in 2 of 27 (by 4 to 5%), and to such a deeper minimum in 1 of 28 (by 7% of its binding). Cells about twice as large moved 10 barriers by 0.05 eV on average (1.5% of their mean, but 45% of the smallest), and their binding energies by up to 7%, though the cases that depend most on the k-mesh weren't among them. In 4 cases VASP, on the same structures, differed by up to 0.02 eV in the barrier (at most 8%) and up to 0.13 eV in the binding energy (29% of that one)."], "members": [{"member": "no defect", "note": "The finer k-mesh moved r²SCAN+rVV10's barrier from 2.57 to 2.88 eV, so it probably depends on the cell's size too. On that mesh the guest leaves a band partly filled, which at this coverage costs an energy that a lone atom wouldn't pay.", "r²SCAN+rVV10": 2.58, "HSE06+rVV10": 2.54, "rev-vdW-DF2": 2.67, "RPBE": 2.27}, {"member": "one S vacancy in the upper face", "r²SCAN+rVV10": 2.83, "HSE06+rVV10": 2.79, "rev-vdW-DF2": 2.65, "RPBE": 2.23}, {"member": "two S vacancies, one in each face and as close as they can be", "r²SCAN+rVV10": 2.92, "HSE06+rVV10": 2.87, "rev-vdW-DF2": 2.67, "RPBE": 2.31}], "agreement": {"margin": 0.1, "all methods": {"on_each_member's_sign": {"agree": 3, "disagree": 0}, "on_each_pair's_order": {"agree": 0, "disagree": 0, "too_close_to_tell": 3}}, "HSE06+rVV10 against r²SCAN+rVV10": {"on_each_member's_sign": {"agree": 3, "disagree": 0}, "on_each_pair's_order": {"agree": 2, "disagree": 0, "too_close_to_tell": 1}, "mean_difference": -0.0433, "mean_absolute_difference_as_percent_of_the_mean_size": 1.6, "mean_absolute_difference_in_changes_between_members_as_percent_of_their_mean_size": 2.9}, "rev-vdW-DF2 against r²SCAN+rVV10": {"on_each_member's_sign": {"agree": 3, "disagree": 0}, "on_each_pair's_order": {"agree": 0, "disagree": 0, "too_close_to_tell": 3}, "mean_difference": -0.113, "mean_absolute_difference_as_percent_of_the_mean_size": 6.2, "mean_absolute_difference_in_changes_between_members_as_percent_of_their_mean_size": 100.0}, "RPBE against r²SCAN+rVV10": {"on_each_member's_sign": {"agree": 3, "disagree": 0}, "on_each_pair's_order": {"agree": 0, "disagree": 0, "too_close_to_tell": 3}, "mean_difference": -0.507, "mean_absolute_difference_as_percent_of_the_mean_size": 18.2, "mean_absolute_difference_in_changes_between_members_as_percent_of_their_mean_size": 88.2}}}]}